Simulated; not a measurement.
{"formula": "Zr2N", "space_group": "I4_1/amd", "property": "band gap", "method": {"name": "HSE06, without phonons or spin–orbit coupling", "program": "dft", "known_error": "In our tests HSE06 closed several narrow gaps, of up to 0.3 eV, and an optical one of 0.75 eV. A zero can also be false where the real crystal has a lower symmetry."}, "notes": ["The calculation keeps the crystal's symmetry, so it could miss a gap that needs orbitals or charges to order, or atoms to pair."], "structure": {"origin_choice": 2, "cell": {"a": 4.522, "c": 9.634}, "sites": [["Zr", "8e", 0, 0.25, 0.1075], ["N", "4a", 0, 0.75, 0.125]], "relaxed_in": "r²SCAN", "starting_structure": "a calculated one from the Alexandria database"}, "values": {"band_gap_eV": 0.0}, "ground_state": {"method": "r²SCAN", "program": "dft", "energy_above_hull_meV_per_atom": 5, "band_gap_eV": 0.0, "magnetic_order": "none"}, "notes_on_the_results": {"notes": ["The remaining notes are on the crystal's structure and ground state.", "The crystal lies 5 meV per atom above another structure of this formula, one from the Materials Project in space group P4_2/mnm."]}, "run_times": {"this_property": ["HSE06 single point with band energies (6 atoms, 147 k-points, bands at 6 k-points): 8.5 min on 16 vCPUs (AMD EPYC)."]}}